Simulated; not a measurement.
{"formula": "YbPdIn4", "space_group": "Cmcm", "property": "electric field gradients and quadrupole couplings", "method": {"name": "r²SCAN", "program": "our DFT code", "known_error": "In our tests on 74 crystals, 83 quadrupole couplings of various elements lay typically 10% from the measured ones, and within 25% four times in five, though small ones can be far off."}, "notes": ["The gradients are for atoms at rest. Vzz is the tensor's principal value of largest size. A coupling is the size of eQVzz/h, for the isotope's tabulated quadrupole moment Q (Stone, IAEA, INDC(NDS)-0833, 2021). A site's number counts its element's sites in the structure's order.", "Spin–orbit coupling is left out, which can move the gradients at and beside Yb and In. In our tests it moved some heavy elements' by next to nothing, and Bi's in Bi₂Se₃ by over half.", "The gradient at Pd is what is left of large parts that cancel. In our repeats of gradients over 0.3 × 10²¹ V/m² that passed our other checks, our DFT code's and VASP's sizes differed by over a quarter at 3 of 36 sites of Pd and 12 of 55 of Pt.", "The remaining notes are on the crystal's structure and ground state.", "r²SCAN binds trivalent Yb too weakly, by about 0.6 eV for each Yb atom beyond its usual error, and divalent YbCl₂ by 0.4, in our tests against measurement. It also puts Yb's filled 4f levels too high, which narrows the gap of a compound of divalent Yb or closes it."], "caution": "Some of these results are doubtful; see the notes after them.", "structure": {"cell": {"a": 4.457, "b": 16.628, "c": 7.51}, "sites": [["Yb", "4c", 0, 0.3729, 0.25], ["Pd", "4c", 0, 0.7265, 0.25], ["In", "4a", 0, 0, 0], ["In", "4c", 0, 0.5647, 0.25], ["In", "8f", 0, 0.1821, 0.0481]], "relaxed_in": "r²SCAN", "starting_structure": "a calculated one from the Materials Project"}, "values": {"sites": {"Yb": {"Vzz_1e21_V_per_m2": null}, "Pd": {"Vzz_1e21_V_per_m2": 1.76, "asymmetry": 0.36, "isotope": "105Pd", "quadrupole_coupling_size_MHz": 28.1, "highest_NQR_line_MHz": 8.25}, "In1": {"Vzz_1e21_V_per_m2": -8.09, "asymmetry": 0.89, "Vzz_axis": "at 14° to its shortest bond (to In)", "isotope": "115In", "quadrupole_coupling_size_MHz": 151, "highest_NQR_line_MHz": 23.5}, "In2": {"Vzz_1e21_V_per_m2": -14.6, "asymmetry": 0.23, "Vzz_axis": "along b (towards a neighbouring Pd)", "isotope": "115In", "quadrupole_coupling_size_MHz": 273, "highest_NQR_line_MHz": 45.4}, "In3": {"Vzz_1e21_V_per_m2": -7.36, "asymmetry": 0.87, "Vzz_axis": "at 42° to its shortest bond (to Pd)", "isotope": "115In", "quadrupole_coupling_size_MHz": 137, "highest_NQR_line_MHz": 21.4}}}, "ground_state": {"method": "r²SCAN", "program": "our DFT code", "energy_above_hull_meV_per_atom": 16, "magnetic_order": "none"}, "notes_on_the_results": {"notes": ["In 10²¹ V/m², Vzz comes out as +11.2 (asymmetry 0.10) at Yb. That isn't given as a value, since the f shell may be partly filled, and this calculation can't be relied on for which of its orbitals are filled.", "By Löwdin's projections, In1's p orbital along the axis of Vzz holds 0.73 electrons, and the two across it 0.62 each on average; In2's p orbital along the axis of Vzz holds 0.78 electrons, and the two across it 0.58 each on average; In3's p orbital along the axis of Vzz holds 0.77 electrons, and the two across it 0.67 each on average. These counts move charge from anions to cations, so they compare only between sites with like neighbours, and to about 0.03 electron. In our tests an imbalance of under 0.2 electron followed the gradient poorly.", "At Pd, a coarser mesh of k-points may change the gradient by up to a quarter, or by 0.04 × 10²¹ V/m² where it is small.", "Where the asymmetry is near 1, Vzz's sign and axis say little.", "The remaining notes are on the crystal's structure and ground state.", "Spin–orbit coupling takes the ground state's density of states at the Fermi level from 0.46 to 0.81 per eV per atom. So large a change may come from a sharp peak, and is then unreliable."]}, "run_times": {"this_property": ["Our DFT code, r²SCAN single point with electric field gradients, 2 runs (12 atoms): 22 s (360 k-points) and 40 s (756 k-points) on 16 vCPUs (AMD EPYC).", "Our DFT code, r²SCAN single point (12 atoms, 360 k-points): 27 s on 16 vCPUs (AMD EPYC).", "Together these used 24 vCPU-minutes."]}}